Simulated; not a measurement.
{"film": "amorphous In–Ga–Zn oxide (In:Ga:Zn = 2:1:2)", "defect": "one H in an oxygen vacancy", "series": "Single H atoms in oxygen vacancies in amorphous In–Ga–Zn oxide (In:Ga:Zn = 2:1:2), from site to site", "method": "Plane-wave PAW DFT in our DFT code, at the one k-point (¼, ¼, ¼) and at the film's own fixed lattice. r²SCAN found the structures, with the middle of a smooth cutoff at 330 eV in the searches and then at 540 eV. HSE06, DD-PBE0 and HISS are single points at those structures, at 510 eV. DD-PBE0 has 1/ε∞ = 0.265 of exact exchange, by the film's calculated ε∞, and HISS is a double range-separated hybrid. An even number of electrons was relaxed without spin, and then tested for a lower magnetic state in r²SCAN, but in the hybrids only at saddles with a narrow gap. \"HSE06, relaxed\" is no single point, but has each structure converged again in HSE06. At each charge DFT relaxed starting structures about the site, and for a full shell that stayed there a learned potential proposed more. The lowest form at the site was taken, which needn't be the lowest in the cell. Where hops were searched, it then settled, step by step, into any lower minimum that it reaches with its electrons kept, either over less than 0.2 eV or, if that minimum is no hop away, by a way no higher than its lowest hop. Values are for the settled form unless they say otherwise. Only forms with the H on metal were searched, and a hydroxyl beside trapped electrons may lie lower. Further electrons count as the defect's if a metal within 4.2 Å of the H has a good share of them, so their trap may be a new bond beside it. Some starts at −1 moved metals or an O by 1 to 3 Å to make room for one, and how fast such a form arises is unknown. The learned potential followed up only the first round of those starts, and only where that gave a new or lower form. A formation energy has the Fermi level at the conduction edge, counts O from ½O₂ and H from ½H₂ at rest, and has Kumagai and Oba's correction for a charge's images. A level (q/q′) is the Fermi level at which those charges tie. Levels are counted from the same method's conduction edge in the perfect cell, with its atoms at rest, so a negative one is in the gap and a positive one in the band. That edge is at Γ, from a 2×2×2 mesh. Electrons that spread over more than a quarter of the atoms are the band's, and give no value. Atoms' shares and charges, lengths and harmonic wavenumbers are r²SCAN's. A free energy adds the ideal gas and three modes for each atom that comes or goes, and no other change in the film's vibrations or edges. To see whether the glass itself had relaxed, each full shell's form was undone, with any missing O put back in the best of up to 25 holes. A form one hop away wasn't, and may include such a gain. It's the end of one of the lowest few hops, and others may end lower. In, Ga and Zn count as bonded to O within 2.65, 2.35 and 2.5 Å, and to H within 2.45, 2.2 and 2.25. A bond to O is broken or made if it passes that by 0.15 Å on both sides. Coordinates are in Å from the O, the vacant site, the H or the middle of two H.", "film's_making": "The film is modelled by 7 cubic, periodic and stoichiometric cells of 161 atoms, with no surface and no hydrogen of their own. A learned potential cooled each from a melt, at 10 K/ps from 1,900 to 700 K, at no pressure. 1 more of this film's cells was dropped for beginning to crystallise. r²SCAN relaxed the cells to zero pressure, though a cube keeps a shear stress of about 1 GPa, and aged them: it put a vacancy (neutral, and +2) or a proton at each O, or a hydride beside each metal atom, relaxed, undid that and relaxed again, and kept any form that was over 0.04 eV lower with no O–O or metal–metal bond. A wider search can still find lower ones. A sputtered or ALD film isn't made so, and its structure may differ.", "known_errors": "At 34 sites r²SCAN's search was repeated with twice the effort and another seed. Of their 60 forms, 49 kept their energy within 0.05 eV. Seven came out lower, by up to 0.4 eV (about 30% of r²SCAN's gap), and four higher, by up to 0.75. Forms in five compositions were relaxed again in cells eight times as large, in r²SCAN at the lower cutoff and with no new search. Some bare vacancies then gave their electrons to the band, and fell by 0.4 to 1.5 eV (30% of r²SCAN's gap or more), so the small cell can hold forms that a film wouldn't. They were all three neutral ones whose filled level lay within 0.3 eV of the conduction edge, three of 13 from there to 0.7, and seven of nine at +1 within 0.6, but none of 13 deeper forms. With electrons kept at the defect, 39 levels moved by 0.05 eV (root mean square; 4% of that gap), and 81 formation energies by 0.06, but 20 others, in which more than five atoms move over 0.5 Å, by 0.18 (15%). At the same structures, 16 r²SCAN levels differed in VASP by 0.04 eV, and 40 formation energies by 0.07 (root mean squares; 3 and 5% of the gap). From each method's conduction edge, 29 levels lay on average 0.57 eV higher in r²SCAN than in the RPA with G₀W₀'s edge, and 0.40 higher in HSE06 (19 and 14% of G₀W₀'s gap). DD-PBE0's and HISS's differed from the RPA's by 2 and 5% of it (root mean squares), though their gaps are 17% wider. Those tests were made before starts that rearrange the film were added at −1. With about twice the starts, that form's energy then stayed within 0.05 eV at 11 of 16 sites, fell at two, by up to 0.7 eV (about half of r²SCAN's gap), and rose at three, by up to 0.5. In cells eight times as large, 20 forms with two electrons trapped beside one H were relaxed again too. Five of the nine whose filled level lay over r²SCAN's conduction edge or within 0.3 eV of it gave them to the band, but none of 11 deeper ones. With their electrons kept, their levels moved by 0.05 eV (root mean square; 3% of r²SCAN's gap). ", "lab_check": "We found no measured thermodynamic level or formation energy of this defect in an amorphous film, so those and their trends with composition are unchecked. In crystalline ZnO, r²SCAN makes H on an O site a shallow donor, as is observed. Five of hydrogen's harmonic wavenumbers in crystalline ZnO and In₂O₃ were 5.3% from measured ones in r²SCAN (root mean square, with the stretches' anharmonicity taken out), which just misses our bar of 5%. This defect's two were 8% low and 5% high. HSE06's gap of amorphous InGaZnO₄ is 21% under measured ones, and DD-PBE0's and HISS's are 8 to 9% over.", "cell": {"atoms": "In28 Ga14 Zn28 O91", "side_Å": 12.69, "film's_density_g/cm³": 6.03}, "site": "cell 7, site 105 (In2Zn), an O that was chosen at random, apart from its cell's others", "that_O_in_the_perfect_film": {"its_metals_(and_how_many_O_each_has)": "Zn at 1.98 Å (4 O), In at 2.08 Å (5 O), In at 2.09 Å (6 O)", "Bader_charge_e": -1.29, "electron's_potential_energy_over_the_mean_at_O_eV": 0.25, "atoms_within_3.5_Å_xyz": "O 0.00 0.00 0.00; Zn -1.04 0.06 1.68; In 2.06 0.13 -0.23; In -1.43 -0.74 -1.34; Zn -0.48 2.39 -0.79; O -2.02 1.32 -1.35; O -2.65 -0.63 0.72; O 1.54 2.30 -0.66; O 2.06 -2.03 0.44; O 0.02 -0.89 2.90; O 0.20 -2.52 -1.88; O -1.97 1.77 1.92; Zn 0.94 -2.34 2.11; O 2.48 -0.32 -2.22; O -0.43 -0.36 -3.32; Ga 1.14 -1.30 -2.98"}, "cell's_gap_eV": {"r²SCAN": 1.11, "HSE06": 2.23, "DD-PBE0": 3.07, "HISS": 3.14, "HSE06, relaxed": 2.27}, "calculated_static_permittivity_in_the_correction": 13.2, "charges": [{"charge": "+1", "starting_structures": "28", "hydrogen_is": "H on metal", "hydrogen": [{"nearest_O_Å": 2.648, "its_metals": "In at 1.76 Å (4 O)", "Bader_charge_e": -0.39}], "from_the_chosen_site_Å": 0.78, "film's_change": {"furthest_move": "In by 0.69 Å", "move_over_0.5_Å": "3 In, 1 O and 1 Zn", "bonds_broken": "2 In–O and 1 Zn–O", "bonds_made": "4 In–O and 1 Zn–O"}, "atoms_within_3.5_Å_xyz": "H 0.00 0.00 0.00; In -1.08 -0.04 -1.38; Zn -1.18 0.73 1.94; O 2.30 -1.23 0.48; O -2.65 0.27 0.82; O 0.53 -1.88 -1.99; Zn 1.06 -1.60 2.08; O 0.14 -0.17 2.88; O -1.52 2.07 -1.37; O 1.77 2.57 -0.27; In 3.02 0.82 -0.37; Ga 1.43 -2.79 -0.60; O 0.32 -3.06 0.95; Zn 0.01 3.19 -0.74; O -0.13 0.32 -3.34; Ga 1.44 -0.63 -3.06", "H's_wavenumbers_cm⁻¹": [1632, 663, 497], "formation_energy_eV": {"r²SCAN": 2.66, "HSE06": 2.51, "DD-PBE0": 2.85, "HISS": 2.89, "HSE06, relaxed": 2.55}, "of_which_the_images'_correction_in_r²SCAN_eV": 0.07, "to_add_for_a_free_energy_eV": {"for its O, against 0.2 bar of O₂": {"100 °C": -0.38}, "for its H, against 0.05 bar of H₂": {"100 °C": 0.28}, "note": "Those two gases can't be in equilibrium together. In H₂, water sets a far lower potential for O, which wasn't calculated."}}, {"charge": "0", "starting_structures": "11, of which 4 gave electrons to the conduction band and 1 trapped their charge elsewhere in the film", "hydrogen_is": "H on metal", "hydrogen": [{"nearest_O_Å": 2.567, "its_metals": "In at 1.73 Å (4 O)", "Bader_charge_e": -0.35}], "trapped_electrons": {"of_the_highest_filled_level": "Zn with 3 O has 29% (and gains 0.36 e), In with 4 O has 14% (and gains 0.24 e)", "closest_of_those_metals": "Zn–In at 2.85 Å, against 3.15 in the perfect film"}, "from_the_chosen_site_Å": 0.77, "film's_change": {"furthest_move": "O by 1.65 Å", "move_over_0.5_Å": "7 O, 1 Zn, 1 Ga and 3 In", "bonds_broken": "2 In–O and 4 Zn–O", "bonds_made": "5 In–O, 2 Ga–O and 1 Zn–O"}, "trapped_electrons'_Kohn–Sham_level_eV": {"r²SCAN": -0.22, "HSE06": -0.75, "DD-PBE0": -1.52, "HISS": -1.31, "HSE06, relaxed": -0.73}, "formation_energy_eV": {"r²SCAN": 4.29, "HSE06": 4.34, "DD-PBE0": 4.39, "HISS": 4.95, "HSE06, relaxed": 4.35}}, {"charge": "−1", "starting_structures": "117, of which 63 gave electrons to the conduction band, 2 went to another place or bonding and 2 trapped their charge elsewhere in the film", "hydrogen_is": "H on metal", "hydrogen": [{"nearest_O_Å": 2.438, "its_metals": "In at 1.74 Å (4 O), In at 2.02 Å (5 O)", "Bader_charge_e": -0.42}], "trapped_electrons": {"of_the_highest_filled_level": "In with 3 O has 24% (and gains 0.79 e), Zn with 3 O has 15% (and gains 0.31 e)", "closest_of_those_metals": "In–Zn at 2.69 Å, against 3.55 in the perfect film"}, "from_the_chosen_site_Å": 0.84, "film's_change": {"furthest_move": "O by 1.53 Å", "move_over_0.5_Å": "1 O and 1 Zn", "bonds_broken": "1 In–O, 1 Ga–O and 1 Zn–O", "bonds_made": "1 In–O"}, "atoms_within_3.5_Å_xyz": "H 0.00 0.00 0.00; In -1.57 -0.13 -0.74; In 1.82 0.70 0.54; O 0.72 0.32 2.31; O 0.27 -2.11 -1.44; Ga 1.07 -0.68 -2.36; O 2.16 -1.55 0.83; O -0.55 0.16 -2.73; O 2.34 0.34 -1.52; O -2.06 1.92 -0.61; O -2.54 0.00 1.49; O 1.30 2.81 0.07; Zn -1.11 0.55 2.87; Ga 1.16 -2.98 -0.05; Zn -0.68 3.17 -0.09; Zn 1.14 -1.50 2.69; O 0.06 -3.08 1.53", "H's_wavenumbers_cm⁻¹": [1822, 696, 540], "trapped_electrons'_Kohn–Sham_level_eV": {"r²SCAN": -0.29, "HSE06": -0.91, "DD-PBE0": -1.68, "HISS": -1.43, "HSE06, relaxed": -0.96}, "formation_energy_eV": {"r²SCAN": 4.42, "HSE06": 4.06, "DD-PBE0": 3.72, "HISS": 4.01, "HSE06, relaxed": 4.02}, "of_which_the_images'_correction_in_r²SCAN_eV": 0.1, "to_add_for_a_free_energy_eV": {"for its O, against 0.2 bar of O₂": {"100 °C": -0.38}, "for its H, against 0.05 bar of H₂": {"100 °C": 0.3}, "note": "Those two gases can't be in equilibrium together. In H₂, water sets a far lower potential for O, which wasn't calculated."}}], "level_(+1/−1)_from_the_conduction_edge_eV": {"r²SCAN": 0.88, "HSE06": 0.77, "DD-PBE0": 0.43, "HISS": 0.56, "HSE06, relaxed": 0.73}, "stable_charge_at_the_conduction_edge,_before_any_hop": {"r²SCAN": "+1", "HSE06": "+1", "DD-PBE0": "+1", "HISS": "+1", "HSE06, relaxed": "+1"}, "those_methods_agree_on_it": true, "formation_energy_of_this_site's_vacancy_with_no_H,_before_any_settling_elsewhere,_by_charge_eV": {"+2": {"r²SCAN": 2.74, "HSE06": 2.94, "DD-PBE0": 3.7, "HISS": 4.08, "HSE06, relaxed": 2.99}, "0": {"r²SCAN": 3.45, "HSE06": 3.14, "DD-PBE0": 3.17, "HISS": 3.41, "HSE06, relaxed": 3.08}}, "energy_of_filling_it_from_H₂,_for_each_H,_with_electrons_at_the_conduction_edge_eV": {"from charge 0 to +1": {"r²SCAN": -0.8, "HSE06": -0.63, "DD-PBE0": -0.32, "HISS": -0.52, "HSE06, relaxed": -0.53}, "from charge +2 to +1": {"r²SCAN": -0.09, "HSE06": -0.43, "DD-PBE0": -0.84, "HISS": -1.19, "HSE06, relaxed": -0.43}}, "notes": ["At charge 0, in r²SCAN, the highest filled level lies over the conduction edge or within 0.6 eV of it, so in a larger cell the band may take its electrons.", "At charge −1, in r²SCAN, the highest filled level lies over the conduction edge or within 0.3 eV of it, so in a larger cell the band may take its electrons."], "note_on_the_runs": "A run of rough relaxations has up to four, with the time of all and the steps of the longest.", "run_times": ["rough r²SCAN relaxations of a search, in our DFT code, 20 runs (161 atoms): 63 to 635 s each on 8 vCPUs (AMD EPYC, Intel Xeon).", "relaxations with a learned potential, and not DFT, 2 runs (161 atoms): 8 s each on one shared H100.", "rough r²SCAN relaxations of a search, in our DFT code, 51 runs (161 atoms): 97 to 1,681 s each on 4 vCPUs (AMD EPYC, AMD EPYC 9755, Intel Xeon).", "r²SCAN relaxation and single point, in our DFT code, 4 runs (161 atoms): 143 to 514 s each on 8 vCPUs (AMD EPYC, AMD EPYC 9755).", "single points in HSE06, DD-PBE0, HISS, with the search for lower states, in our DFT code, 3 runs (161 atoms): 37 to 141 s each on one H100.", "HSE06 relaxation and single point, in our DFT code, 4 runs (161 atoms): 22 to 58 s each on one H100.", "single points in HSE06, DD-PBE0, HISS, with the search for lower states, in our DFT code, 2 runs (161 atoms): 41 s each on one H200.", "r²SCAN force constants by finite differences, in our DFT code, 3 runs (161 atoms): 164 to 350 s each on 8 vCPUs (AMD EPYC, AMD EPYC 9755).", "the molecule O₂ in each method, in our DFT code (2 atoms): 48 s on one H200.", "the molecule H₂ in each method, in our DFT code (2 atoms): 104 s on one H200.", "rough r²SCAN relaxations of a search, in our DFT code (161 atoms): 15 s on one H100.", "r²SCAN relaxation and single point, in our DFT code (161 atoms): 20 s on one H200.", "HSE06 relaxation and single point, in our DFT code (161 atoms): 20 s on one H200.", "single points in r²SCAN, HSE06, DD-PBE0, HISS, with the search for lower states, in our DFT code (161 atoms): 128 s on one H200.", "single points in HSE06, with the search for lower states, in our DFT code (161 atoms): 36 s on one H200."]}